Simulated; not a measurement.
{"series": "The Si adatom on Ti5Si3 (Mn5Si3 type)", "what_changes": "the face", "about": "These values are gathered from the members' own records, and the series may have further members that aren't given here. A pair of members is compared in the methods that have both. The methods disagree on it if two put it in opposite orders, each by more than any stated margin, and it's otherwise too close to tell if one is within that margin. Signs are counted likewise. A percentage is null where the mean size is within the margin. Agreement between methods doesn't show that they're right.", "quantities": [{"quantity": "its migration barrier in the easiest direction, in eV", "methods_and_checks": ["Plane-wave DFT, on the structures of each member's meta-GGA, which began from a learned potential's search. PBEsol and RPBE are single points. A migration barrier is the highest saddle of the lowest route found on which the defect advances without end, over the lowest form that has the same atoms, which needn't lie on that route. The faces are bare and relaxed, and are ideal cuts unless a note says otherwise. A plane's energy here is the mean of an ideal cut's two sides, so a single face of another plane can be lower. This method missed its lab check. The main method differed from 11 measured barriers of a metal's own adatom, on faces of Al, Cu, Ir, Rh and W, by 22% on average (9 too high), and gave no value for 1 more. Our limit for passing is 20%. Vacancies, formation energies and compounds' faces are unchecked."], "members": [{"member": "(0001)"}, {"member": "(10-10)"}, {"member": "(10-11)"}]}, {"quantity": "its activation energy in the easiest direction, with its effective formation from the bulk at the exact composition, in eV", "methods_and_checks": ["Plane-wave DFT, on the structures of each member's meta-GGA, which began from a learned potential's search. PBEsol and RPBE are single points. A migration barrier is the highest saddle of the lowest route found on which the defect advances without end, over the lowest form that has the same atoms, which needn't lie on that route. The faces are bare and relaxed, and are ideal cuts unless a note says otherwise. A plane's energy here is the mean of an ideal cut's two sides, so a single face of another plane can be lower. This method missed its lab check. The main method differed from 11 measured barriers of a metal's own adatom, on faces of Al, Cu, Ir, Rh and W, by 22% on average (9 too high), and gave no value for 1 more. Our limit for passing is 20%. Vacancies, formation energies and compounds' faces are unchecked."], "members": [{"member": "(0001)"}, {"member": "(10-10)"}, {"member": "(10-11)"}]}]}